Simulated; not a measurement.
{"formula": "Ni2Ge(BO3)2", "space_group": "R-3", "property": "electric field gradients and quadrupole couplings", "method": {"name": "r²SCAN+U+rVV10 (U = 2.4 eV on Ni)", "program": "our DFT code", "known_error": "In our tests on 74 crystals, none a known magnet or with a U, 83 quadrupole couplings lay typically 10% from the measured ones, but small ones can be far off, and in four salts with nearly degenerate d orbitals Fe's Mössbauer splittings were mostly 1.6 to 3 times too large."}, "notes": ["The gradients are for atoms at rest. Vzz is the tensor's principal value of largest size. A coupling is the size of eQVzz/h, for the isotope's tabulated quadrupole moment Q (Stone, IAEA, INDC(NDS)-0833, 2021).", "The gradient at Ni is less sure than the known error says. In our repeats of gradients over 0.3 × 10²¹ V/m² that passed our other checks, our DFT code's and VASP's sizes differed by over a quarter at 17 of 48 sites of Ni and 12 of 44 of Ir, against 4% of all others.", "The gradients are those of the magnetic state, whose order, uneven filling of the orbitals or slight distortion can give a site a gradient or an asymmetry that the structure's symmetry forbids. Where it makes a site's atoms differ, the largest is given. An NQR line leaves out the hyperfine field of that order, which would split it.", "The remaining notes are on the crystal's structure and ground state.", "In our tests on oxides of divalent Mn or Ni, the gap in r²SCAN with a U was mostly too narrow, by up to 1.8 eV.", "r²SCAN+U+rVV10 can choose the wrong magnetic order, or give one to a crystal that really has none."], "caution": "Some of these results are doubtful; see the notes after them.", "structure": {"cell": {"a": 4.733, "c": 17.19}, "sites": [["Ni", "6c", 0, 0, 0.1744], ["Ge", "3a", 0, 0, 0], ["B", "6c", 0, 0, 0.4272], ["O", "18f", 0.0104, 0.2978, 0.5714]], "relaxed_in": "r²SCAN+U+rVV10 (U = 2.4 eV on Ni)", "starting_structure": "a calculated one from the Alexandria database"}, "values": {"sites": {"Ni": {"Vzz_1e21_V_per_m2": 0.92, "asymmetry": 0.01, "isotope": "61Ni", "quadrupole_coupling_size_MHz": 3.6, "highest_NQR_line_MHz": 1.8}, "Ge": {"Vzz_1e21_V_per_m2": -2.88, "asymmetry": 0.0, "isotope": "73Ge", "quadrupole_coupling_size_MHz": 13.6, "highest_NQR_line_MHz": 2.27}, "B": {"Vzz_1e21_V_per_m2": 2.72, "asymmetry": 0.0, "Vzz_axis": "along c", "isotope": "11B", "quadrupole_coupling_size_MHz": 2.67, "highest_NQR_line_MHz": 1.34}, "O": {"Vzz_1e21_V_per_m2": -6.12, "asymmetry": 0.87, "isotope": "17O", "quadrupole_coupling_size_MHz": 3.79, "highest_NQR_line_MHz": 1.02}}}, "ground_state": {"method": "r²SCAN+U+rVV10", "program": "our DFT code", "energy_above_hull_meV_per_atom": 237, "magnetic_order": "antiferromagnetic"}, "notes_on_the_results": {"notes": ["By Löwdin's projections, B's p orbital along the axis of Vzz holds 0.52 electrons, and the two across it 0.64 each on average. These counts move charge from anions to cations, so they compare only between sites with like neighbours, and to about 0.03 electron. In our tests an imbalance of under 0.2 electron followed the gradient poorly.", "Where the asymmetry is near 1, Vzz's sign and axis say little.", "The remaining notes are on the crystal's structure and ground state.", "The crystal's relaxation began in space group P-3 with 11 atoms in the primitive cell, and didn't keep that symmetry.", "The lowest calculated mixture of competing phases rests on the fitted energy of Ni, with which that metal's compounds are usually off by 0.1 eV for each of its atoms, and seldom by over 0.3. Alloys and other metal-rich compounds of Ni are left out in r²SCAN+U+rVV10, and one of them might lower the mixture."]}, "run_times": {"this_property": ["Our DFT code, r²SCAN+U+rVV10 single point with electric field gradients (22 atoms, 256 k-points, spin-polarised): 2.2 min on 16 vCPUs (AMD EPYC).", "Our DFT code, r²SCAN+U+rVV10 single point (22 atoms, 256 k-points, spin-polarised): 2.9 min on 16 vCPUs (AMD EPYC).", "Together these used 82 vCPU-minutes."]}}